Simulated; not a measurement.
{"formula": "Ga3AlAs4", "space_group": "P-43m", "property": "a dopant's or impurity's charge states, levels and formation energy", "of": {"defect": "In on Al's site"}, "series": ["Guests on Al's site in Ga3AlAs4 (P-43m)", "In on Al's site in different crystals"], "results": {"r²SCAN": {"method": {"name": "r²SCAN supercell at one k-point, searched from several starting structures in PBEsol, corrected for its size, and set against HSE06's band edges, with the energies of the states that are stable or nearly so from a larger supercell of 96 atoms at four k-points", "program": "VASP 6.6.1 for the supercells and the alignment of the band edges, and our DFT code for the host's permittivities, gap in HSE06 and competing phases, with our own scripts for the search, the relaxations and the size correction", "known_error": "As it's run here, against 16 measured levels of s and p elements on a site (12 in Si or Ge), this method was 0.09 eV off on average, or 7% of the gap (34% at worst), where guessing mid-gap is 31% off. That passed our mark. It gave no value for 2 more. The tests of the method as it's run here weren't blind: the calculation, and our rules for which values count, were refined after results on those cases had been seen, though nothing was fitted to them. Formation energies were checked only for 8 interstitial 3d metals in Si, and were 0.43 eV (16%) from measured ones on average, and mostly too low.", "formation_energies": "They are VASP's, all raised by 0.01 eV, which is our DFT code's difference from it on single points at a charge of 0, each with its own elements. That is because VASP's PAW files here are lighter."}, "values": {"host_band_gap_in_HSE06_eV": 1.67, "stable_charges": [0], "transition_levels": [], "formation_energy_with_fermi_level_at_valence_band_top_eV": {"0": 0.17}, "formation_energy_with_fermi_level_in_mid_gap_eV": 0.17, "growth_for_these_energies": {"favours_the_defect": "most", "chemical_potentials_from_elements_at_0_K_eV": {"In": 0.0, "Al": -0.47}, "in_equilibrium_with": ["solid InAs from the Materials Project", "solid AlAs from the Materials Project"]}}, "bader_charges": {"method": "Bader's partition of r²SCAN's density in our DFT code, on VASP's structures and spins, in units of e. They are usually much smaller than formal charges.", "by_the_cell's_charge": {"0": {"guest": 0.82, "atom_that_it_replaces": 2.1, "nearest_neighbours": [{"element": "As", "count": 4, "mean_charge": -0.79, "in_the_perfect_crystal": -1.1}]}}}, "second_code": {"method": "Our DFT code repeated the stable states in r²SCAN as single points on VASP's structures and spins, with its own PAW files and its own energies of the elements. It then searched each for a lower electronic state, with the spin free and the atoms held. The structures, the band edges, any change in a larger supercell and any hydrogen-like estimate are taken from the first calculation, so those aren't checked.", "formation_energy_from_the_elements_in_mid_gap": {"VASP_eV": 0.63, "dft_eV": 0.64, "difference_as_percent": 1.7}, "search_by_charge": {"0": "It found no state more than 0.05 eV lower."}}}, "HSE06": {"method": {"name": "HSE06 supercell at one k-point, with the atoms relaxed from where r²SCAN left them after a search in PBEsol, and corrected for its size, with r²SCAN's changes of energy in a larger supercell of 96 atoms at four k-points", "program": "Our DFT code, after the semilocal runs in VASP 6.6.1, with our own scripts for the search, the relaxations and the size correction", "known_error": "As it's run here, against 18 measured levels of s and p elements on a site (13 in Si or Ge), this method was 0.08 eV off on average, or 9% of the gap (36% at worst), and mostly too high, where guessing mid-gap is 32% off. That passed our mark. The tests of the method as it's run here weren't blind: the calculation, and our rules for which values count, were refined after results on those cases had been seen, though nothing was fitted to them."}, "values": {"host_band_gap_eV": 1.67, "stable_charges": [0], "transition_levels": []}}, "DD-RSH-CAM": {"method": {"name": "DD-RSH-CAM supercell at one k-point, with the atoms relaxed from where r²SCAN left them after a search in PBEsol, and corrected for its size, with r²SCAN's changes of energy in a larger supercell of 96 atoms at four k-points", "program": "Our DFT code, after the semilocal runs in VASP 6.6.1, with our own scripts for the search, the relaxations and the size correction", "known_error": "As it's run here, against 16 measured levels of s and p elements on a site (13 in Si or Ge), this method was 0.10 eV off on average, or 10% of the gap (42% at worst), and mostly too high, where guessing mid-gap is 31% off. That passed our mark. It gave no value for 2 more. The tests of the method as it's run here weren't blind: the calculation, and our rules for which values count, were refined after results on those cases had been seen, though nothing was fitted to them."}, "values": {"host_band_gap_eV": 1.89, "stable_charges": [0], "transition_levels": []}}}, "agreement": "The functionals r²SCAN, HSE06 and DD-RSH-CAM agree that this defect stays neutral, with no donor or acceptor level. These results aren't independent: the hybrids start from r²SCAN's structures and spins, or from each other's, and try no other charge, and r²SCAN takes HSE06's band edges.", "formation_energy_from_the_elements_in_mid_gap": {"about": "The guest comes from its element at 0 K, and any atom that it replaces returns to its own, so no compound limits their chemical potentials. The Fermi level is in the middle of HSE06's gap, and each method has its own lowest charge there. The elements have r²SCAN's structures and magnetic orders in each method, but for weak moments and moves worth under 0.05 eV, and any change that r²SCAN found in a larger supercell is added in each. Unless it's noted otherwise, the r²SCAN and rev-vdW-DF2 values are VASP's, shifted by our DFT code's difference from it on single points in r²SCAN. The HSE06 value comes from the same code and supercells as its levels, with no dispersion forces. The rev-vdW-DF2 value comes from single points in VASP on r²SCAN's structures and spins, at each charge within 0.5 eV of the lowest in r²SCAN. HSE06's and rev-vdW-DF2's formation energies haven't been checked against measurements.", "r²SCAN": {"program": "VASP, shifted towards our DFT code", "charge": 0, "energy_eV": 0.64}, "HSE06": {"program": "our DFT code", "charge": 0, "energy_eV": 0.73, "by_charge_with_fermi_level_at_valence_band_top_eV": {"0": 0.73}}, "rev-vdW-DF2": {"program": "VASP, shifted towards our DFT code", "charge": 0, "energy_eV": 0.87}, "agreement": {"on_the_sign": "they agree", "spread_eV": 0.23, "spread_as_percent_of_the_mean_size": 31}}, "explaining_quantities": {"about": "These are for the first supercell, and the charges that came out stable, except those whose energy is only an estimate. Each functional relaxes from the last one's structure, and stops once it's predicted to gain under 8 meV more (16 in r²SCAN, after its first step), so distances may be a few hundredths of an Å off its own minimum, or still the last one's. One k-point can split bonds that should be equal, by as much as 6% for a soft centre in a narrow gap, and so a splitting of that size doesn't show a real distortion. A guest's move off its site may be false too. Orbitals are Kohn–Sham ones at the supercell's one k-point, which misses the band edges, and count from that functional's own valence-band top with no correction for the cell's charge, so they aren't transition levels. The nearest atoms needn't all be bonded.", "host_band_edges_on_r²SCAN's_structure_with_the_mean_potentials_aligned": {"r²SCAN": {"valence_band_top_eV": 0.0, "conduction_band_bottom_eV": 1.28}, "HSE06": {"valence_band_top_eV": -0.18, "conduction_band_bottom_eV": 1.49}}, "host_static_permittivity_in_r²SCAN_principal_values": [12.6, 12.6, 12.6], "r²SCAN": {"moments_and_shares": "within VASP's atomic spheres", "nearest_atoms_of_the_replaced_atom_Å": {"As": [2.45, 2.45, 2.45, 2.45]}, "by_charge": {"0": {"no_atom_moved_in_this_functional": true, "nearest_atoms_Å": {"As": [2.59, 2.6, 2.6, 2.6]}, "guest_off_its_site_Å": 0.01, "largest_move_of_a_host_atom_Å": 0.15, "the_cell's_moment_μB": 0, "highest_filled_orbital": {"eV": -0.6, "percent_on_the_guest": 3}, "lowest_empty_orbital": {"eV": 1.93, "percent_on_the_guest": 2}}}}, "HSE06": {"moments_and_shares": "Hirshfeld's and Voronoi's, in our DFT code", "nearest_atoms_of_the_replaced_atom_Å": {"As": [2.45, 2.45, 2.45, 2.45]}, "by_charge": {"0": {"no_atom_moved_in_this_functional": true, "nearest_atoms_Å": {"As": [2.59, 2.6, 2.6, 2.6]}, "guest_off_its_site_Å": 0.01, "largest_move_of_a_host_atom_Å": 0.15, "the_cell's_moment_μB": 0, "highest_filled_orbital": {"eV": -0.63, "percent_on_the_guest": 3}, "lowest_empty_orbital": {"eV": 2.27, "percent_on_the_guest": 2}}}}, "DD-RSH-CAM": {"moments_and_shares": "Hirshfeld's and Voronoi's, in our DFT code", "nearest_atoms_of_the_replaced_atom_Å": {"As": [2.45, 2.45, 2.45, 2.45]}, "by_charge": {"0": {"no_atom_moved_in_this_functional": true, "nearest_atoms_Å": {"As": [2.59, 2.59, 2.59, 2.59]}, "guest_off_its_site_Å": 0.01, "largest_move_of_a_host_atom_Å": 0.15, "the_cell's_moment_μB": 0, "highest_filled_orbital": {"eV": -0.62, "percent_on_the_guest": 3}, "lowest_empty_orbital": {"eV": 2.31, "percent_on_the_guest": 2}}}}}, "structure": {"host": {"relaxed_in": "r²SCAN", "relaxed_by": "our DFT code", "cell": {"a": 5.671}, "sites": [["Ga", "3c", 0, 0.5, 0.5], ["Al", "1a", 0, 0, 0], ["As", "4e", 0.2498, 0.2498, 0.2498]], "starting_structure": "an ordered model of a disordered alloy, made by putting other elements into a structure from the Materials Project or the Crystallography Open Database and relaxing it with the learned potential PET-OMat"}, "defect_in_r²SCAN": {"supercell_vectors_Å": [[-5.671, -5.671, 5.671], [-5.671, 5.671, 5.671], [-5.671, 0.0, -11.342]], "the_16_nearest_atoms_from_the_guest_by_charge_Å": {"0": [["As", 1.5, -1.5, -1.5], ["As", -1.5, -1.5, 1.5], ["As", 1.5, 1.51, 1.5], ["As", -1.5, 1.51, -1.5], ["Ga", 2.86, 0.01, -2.85], ["Ga", -2.86, 0.0, 2.85], ["Ga", 2.86, -2.86, 0.0], ["Ga", 2.86, 0.01, 2.86], ["Ga", 0.0, -2.86, 2.87], ["Ga", -2.87, -2.86, 0.0], ["Ga", -2.86, 0.01, -2.86], ["Ga", 0.0, -2.86, -2.87], ["Ga", 2.86, 2.87, 0.0], ["Ga", 0.0, 2.87, 2.86], ["Ga", -2.86, 2.87, -0.01], ["Ga", 0.0, 2.87, -2.86]]}}}, "notes": {"on all the methods": ["Charges from +2 to −2 were calculated, in a supercell of 48 atoms whose images lie 9.8 Å apart. There, at one mean-value k-point, away from Γ, VASP relaxed 18 defect structures with PBEsol, and then, with r²SCAN, the best at each charge that the defect held. A relaxation stops, often at its first step in the second functional, once it is predicted to gain under 4 meV more in the first or 8 meV in the second (16 after its first step), and that gain is counted. One that runs out of steps may have up to 50 meV left. The size correction (after Kumagai and Oba) uses a static permittivity of 12.6. Of the structures in PBEsol, 4 began from random distortions, at a charge of 0. Where PBEsol left other forms near the best there, the lowest few were relaxed in r²SCAN too. That stage found no clearly lower state that is counted.", "An electron that might trap itself beside it wasn't sought.", "Only the nearest neighbours are listed, so longer bonds may be left out.", "Every value leaves out spin–orbit coupling, which in r²SCAN narrows the host's gap by 0.10 eV (8%).", "The host was relaxed with its symmetry kept. On a coarser k-mesh that both codes took, VASP's gap with the supercell's PAW files differs from our DFT code's in HSE06 by −0.017 eV (−1.0%), and in DD-RSH-CAM by −0.084 eV (−4.5%). The conduction-band bottom is set by our DFT code's gap, so depths below it from VASP's cells would change by as much against VASP's own.", "DD-RSH-CAM's share of exact exchange comes from the electronic permittivity in r²SCAN, and wasn't made self-consistent. Fitted to the screening in the random-phase approximation on r²SCAN's bands, its inverse range is 1.20 Å⁻¹.", "The search can still miss a lower structure. In 91 settled defects of a random sample, twelve further random starting structures at each charge that they held lowered the least energy at some Fermi level by over 0.1 eV in 11, in r²SCAN's first supercell. The median of those falls was 0.4 eV (17% of the gap), and the largest 1.9 eV. Counting unstable charges too, 27 of 424 states fell by over 0.1 eV. This record's values include no such further random structures.", "To scale any error here, 0.1 eV is 6% of this crystal's gap in HSE06. The tests and other runs of ours that the methods' notes cite mostly used earlier builds of the programs."], "on r²SCAN": ["Aligned by the mean electrostatic potential, HSE06's valence-band top lies 0.18 eV below r²SCAN's, and its conduction-band bottom 0.21 eV above r²SCAN's, whose gap is 1.28 eV with the supercell's settings. Unless it is said below, a deep level stays put while those edges move, so its depth changes by that edge's shift.", "With r²SCAN, VASP also relaxed the states that are stable or nearly so in a larger supercell, of 96 atoms whose images lie 13.9 Å apart, and corrected them likewise. That changed their energies by +0.02 eV at 0. In that cell they and the perfect crystal were last relaxed with four k-points in place of one, which by itself changed their energies by up to 0.01 eV. The results include those changes, while the structures are the first cell's. Any other charge takes the change of the nearest one that was repeated. Counting from the valence-band top, the first cell alone gave no level in the gap.", "The defect is neutral at every Fermi level, with no level in the gap.", "At a charge of 0, it has 4 As at 2.60 Å, where Al had 4 As at 2.45 Å.", "These energies put the crystal 3 meV per atom above its competing phases of other formulas, which is within the functional's error, so it is taken as level with them, which narrows the chemical potentials' range or fixes them.", "The chemical potentials rest on energies at 0 K in r²SCAN, by our DFT code, of the elements, the host and any competing phases, each relaxed within its symmetry and searched for lower magnetic states in small cells. Those phases were picked from lists of known and predicted crystals by earlier calculations and learned potentials' estimates, so one may have been missed. Unmeasured cells that seem to be only the host with a little of the guest weren't counted.", "The formation energy depends only on the difference between the two chemical potentials, and other pairs may give the same."], "on HSE06": ["Our DFT code then relaxed the perfect cell and one of the defect's structures in HSE06, on the same lattice. The perfect cell's atoms hardly moved. The valence-band top and the gap of 1.67 eV are HSE06's by our DFT code for the crystal's own cell, whose atoms were relaxed likewise, but on a k-mesh and with its symmetry kept. That hardly changed the gap.", "At each structure's end our DFT code searched for a lower electronic state, with the net spin free. The atoms were held in that search, so it can miss a state that is lower only once they have moved. For the states that count it found none more than 0.03 eV lower.", "With r²SCAN, VASP also relaxed the states that are stable or nearly so in a larger supercell, of 96 atoms whose images lie 13.9 Å apart, and corrected them likewise. That changed their energies by +0.02 eV at 0. In that cell they and the perfect crystal were last relaxed with four k-points in place of one, which by itself changed their energies by up to 0.01 eV. HSE06 wasn't run in that cell, and its energies at those charges are given the same changes. Any other charge takes the change of the nearest one that was repeated.", "The defect is neutral at every Fermi level, with no level found in the gap. No positive state was found to be stable in the gap. No negative state was found to be stable in the gap.", "Counting from the valence-band top, the study from r²SCAN's energies, in the same gap, has no level in the gap.", "At a charge of 0, it has 4 As at 2.60 Å, where Al had 4 As at 2.45 Å.", "The defect's own relaxation in HSE06 gained 0.00 eV at 0."], "on DD-RSH-CAM": ["Our DFT code then relaxed the perfect cell and one of the defect's structures in DD-RSH-CAM, on the same lattice. The perfect cell's atoms moved by up to 0.01 Å, which gained 0.01 eV, and the defect's structures were given the same moves beforehand. The valence-band top and the gap of 1.89 eV are DD-RSH-CAM's by our DFT code for the crystal's own cell, whose atoms were relaxed likewise, but on a k-mesh and with its symmetry kept. That widened the gap by 0.01 eV. DD-RSH-CAM's share of exact exchange falls from 100% at short range to 9% at long range, which is the inverse of the crystal's electronic permittivity, and is half way between at 0.4 Å.", "At each structure's end our DFT code searched for a lower electronic state, with the net spin free. The atoms were held in that search, so it can miss a state that is lower only once they have moved. For the states that count it found none more than 0.03 eV lower.", "With r²SCAN, VASP also relaxed the states that are stable or nearly so in a larger supercell, of 96 atoms whose images lie 13.9 Å apart, and corrected them likewise. That changed their energies by +0.02 eV at 0. In that cell they and the perfect crystal were last relaxed with four k-points in place of one, which by itself changed their energies by up to 0.01 eV. DD-RSH-CAM wasn't run in that cell, and its energies at those charges are given the same changes. Any other charge takes the change of the nearest one that was repeated.", "The defect is neutral at every Fermi level, with no level found in the gap. No positive state was found to be stable in the gap. No negative state was found to be stable in the gap.", "Counting from the valence-band top, the study from r²SCAN's energies, in HSE06's gap of 1.7 eV, has no level in the gap.", "At a charge of 0, it has 4 As at 2.59 Å, where Al had 4 As at 2.45 Å.", "The defect's own relaxation in DD-RSH-CAM gained 0.00 eV at 0."]}, "run_times": ["HSE06 single point, with a search for lower states, in our DFT code (48 atoms): 113 s on 8 vCPUs (AMD EPYC).", "HSE06 relaxation, with a search for lower states, in our DFT code, 2 runs (48 atoms): 70 to 201 s each on 8 vCPUs (AMD EPYC).", "HSE06 band edges of the host in our DFT code (8 atoms): 5 s on 16 vCPUs (AMD EPYC).", "HSE06 relaxation of the host's own cell in our DFT code (8 atoms): 14 s on 8 vCPUs (AMD EPYC).", "HSE06 band edges of the host in our DFT code (8 atoms): 12 s on 8 vCPUs (AMD EPYC).", "DD-RSH-CAM single point, with a search for lower states, in our DFT code (48 atoms): 141 s on 8 vCPUs (AMD EPYC).", "DD-RSH-CAM relaxation, with a search for lower states, in our DFT code, 2 runs (48 atoms): 105 to 154 s each on 8 vCPUs (AMD EPYC).", "DD-RSH-CAM band edges of the host in our DFT code (8 atoms): 8 s on 16 vCPUs (AMD EPYC).", "DD-RSH-CAM relaxation of the host's own cell in our DFT code (8 atoms): 29 s on 8 vCPUs (Intel Xeon).", "DD-RSH-CAM band edges of the host in our DFT code (8 atoms): 76 s on 8 vCPUs (Intel Xeon).", "HSE06 single point of a reference in our DFT code, 2 runs (1 atoms): 11 to 15 s each on 8 vCPUs (AMD EPYC).", "r²SCAN single point, with a search for lower states, in our DFT code, 2 runs (48 atoms): 27 to 42 s each on 8 vCPUs (AMD EPYC).", "r²SCAN single point of a reference in our DFT code, 2 runs (1 atoms): 2 to 3 s each on 8 vCPUs (AMD EPYC)."]}